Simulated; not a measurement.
{"formula": "BiTeCl", "space_group": "P6_3mc", "property": "an insulator's optical gap, which is its quasiparticle gap less the exciton's binding", "method": {"name": "G₀W₀ with the Wannier–Mott model, starting from the crystal as relaxed in r²SCAN+rVV10", "program": "dft", "as_run": ["Optical gap by G₀W₀, with the Wannier–Mott model in place of the Bethe–Salpeter equation, in the DFT code, from r²SCAN's states on its structure from r²SCAN+rVV10. Spin–orbit coupling, phonons and the ions' screening are left out."], "by_quantity": ["optical gap: G₀W₀ and the Wannier–Mott model, for the lowest exciton, which may be dark or indirect; with the binding by the Wannier–Mott model"], "in_general": "The lowest singlet exciton's binding energy is taken off G₀W₀'s gap from r²SCAN, which copper can make 1 eV too low. Spin–orbit coupling, phonons and the ions' screening are left out. The result missed 45 measured optical gaps above 3 eV by 0.4 eV on average, against HSE06's 0.8. It was 0.3 eV too high in d⁰ and f⁰ oxides under 5 eV, probably partly because our basis is incomplete, and averaged 0.3 too low above 5 eV. The DFT code calculates the quasiparticle levels and solves the equation. Our own scripts extrapolate both in k-points and basis, subtract the binding from the gap, and use the Wannier–Mott formula for an exciton that is too wide.", "caveats": ["No parameter was fitted to measurement, but r²SCAN is G₀W₀'s usual start here because it came nearest to measured gaps in tests, which may have included this crystal."]}, "notes": ["Optical gap by G₀W₀, with the Wannier–Mott model in place of the Bethe–Salpeter equation, in the DFT code, from r²SCAN's states on its structure from r²SCAN+rVV10. Spin–orbit coupling, phonons and the ions' screening are left out."], "structure": {"cell": {"a": 4.257, "c": 12.628}, "sites": [["Bi", "2b", "1/3", "2/3", 0], ["Te", "2b", "1/3", "2/3", 0.3619], ["Cl", "2a", 0, 0, 0.1324]], "relaxed_in": "r²SCAN+rVV10", "starting_structure": "a calculated one from the Materials Project"}, "values": {"optical_gap_by_G₀W₀_and_the_Wannier–Mott_model_in_eV": "2.04 (with the binding by the Wannier–Mott model)", "energy_of_the_lowest_direct_exciton_by_G₀W₀_and_the_Wannier–Mott_model_in_eV": 2.08, "excess_of_the_least_direct_gap_over_the_band_gap_by_G₀W₀_before_the_exciton_in_eV": 0.03, "binding_energy_of_the_exciton_that_the_optical_gap_counts_in_eV": "0.05 (by the Wannier–Mott model)", "band_gap_by_G₀W₀_before_the_exciton_in_eV": 2.09, "is_found_to_have_a_dark_or_weak_lowest_exciton_with_no_bright_line_within_0.4_eV_(counted_as_no_if_its_brightness_isn't_calculated)": false}, "notes_on_the_results": {"notes": ["Band gap by G₀W₀: 2.09 eV, indirect, from a point near k = (0.04, 0.03, 0) to Γ. At their nearest, the two edges' k-points lie 0.10 Å⁻¹ apart. The least direct gap is 2.13 eV, at Γ. Here k is in the reciprocal axes of the conventional cell.", "The bands' curvature at r²SCAN's least direct gap suggests an exciton with a radius of 18 Å, too wide for the equation's k-meshes, so the equation wasn't tried. The Wannier–Mott model stands in, with r²SCAN's masses and an electronic permittivity of 8.31 by perturbation theory. It gives a binding energy of 0.05 eV. The exciton's brightness isn't calculated.", "Optical gap: 2.04 eV, with a numerical error of about 0.06 eV. The binding energy is taken off the band gap, which lies a little under the least direct one.", "Spin–orbit coupling narrows r²SCAN's gap by 0.92 eV, which isn't included."], "on_the_method": {"caveats": ["The bands' curvature at r²SCAN's least direct gap suggests an exciton with a radius of 18 Å, too wide for the equation's k-meshes, so the equation wasn't tried. The Wannier–Mott model stands in, with r²SCAN's masses and an electronic permittivity of 8.31 by perturbation theory. It gives a binding energy of 0.05 eV."], "uncertainty_of_the_calculation": {"optical gap": "0.06 eV"}}}, "run_times": {"this_calculation": ["G₀W₀@r²SCAN quasiparticle energies with their ground state, 6 runs (6 atoms): from 9 s (4 k-points, 530 bands, 105 eV screening cutoff) to 78 s (4 k-points, 1,932 bands, 260 eV screening cutoff) on 4 vCPUs (AMD EPYC), summing to 3.4 min.", "r²SCAN+rVV10 single point with band energies (6 atoms, 54 k-points, bands at 4 k-points): 6 s on 4 vCPUs (AMD EPYC).", "r²SCAN single point, 2 runs (6 atoms): 6 s (54 k-points) and 10 s (243 k-points) on 4 vCPUs (AMD EPYC).", "r²SCAN single point with band energies, 6 runs (6 atoms): from 4 s (54 k-points, bands at 3 k-points) to 34 s (243 k-points, bands at 53 k-points) on 4 vCPUs (AMD EPYC), summing to 74 s.", "r²SCAN DFPT permittivity and Born charges with their ground state (6 atoms, 192 k-points, 256-point k-mesh for the field's response in a reduced basis, 576-point k-mesh for the sum of the electric susceptibility): 49 s on 16 vCPUs (AMD EPYC).", "r²SCAN+SOC single point with band energies (6 atoms, 54 k-points, with a search for the band edges over many further k-points): 7 s on 16 vCPUs (AMD EPYC).", "Together these used 35 vCPU-minutes."]}}